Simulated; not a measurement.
{"formula": "HgIn2Te4", "space_group": "I-4", "property": "refractive index and optical absorption", "method": {"name": "r²SCAN+rVV10 by independent particles, moved to HSE06's gap, without excitons, local fields, phonons or spin–orbit coupling", "program": "dft", "known_error": "In our tests on 54 crystals with direct gaps over 1.2 eV, it missed the refractive index measured below the gap by 3% on average, while Abbe numbers were about a quarter too high, and absorption near the edge was often only half the measured."}, "notes": ["If p, d or f levels of Hg and Te form a band edge, spin–orbit coupling mixes them, which can shrink the spread between polarisations.", "The onsets share the error of HSE06's gap. In our tests on 150 semiconductors to which it gave 1 to 4 eV, HSE06 missed the measured gap by 0.3 eV on average, and was up to about 1 eV too narrow in ionic ones.", "The remaining notes are on the crystal's structure and ground state.", "Without spin–orbit coupling, a narrow gap in r²SCAN+rVV10 of a compound of Sb, Te, Hg or Tl can be too wide as well as too narrow.", "With spin–orbit coupling a gap in r²SCAN+rVV10 is usually too narrow, so it needn't be nearer the real one than the gap without."], "caution": "Some of these results are doubtful; see the notes after them.", "values": {"refractive_index_at_long_wavelengths": 3.08, "electronic_permittivity": 9.48, "refractive_index_at_589_nm": 3.75, "refractive_index_at_589_nm_by_polarisation": {"across c": 3.73, "along c": 3.8}, "birefringence_at_long_wavelengths": 0.027, "birefringence_at_589_nm": 0.073, "abbe_number": null, "onset_of_direct_absorption_at_1_per_μm_eV": 1.36, "onset_above_band_gap_eV": 0.06, "onset_of_direct_absorption_at_10_per_μm_eV": 2.25, "direct_absorption_at_589_nm_per_μm": 6.2, "efficiency_of_an_ideal_solar_cell_0.5_μm_thick_by_direct_absorption_percent": 30.7}, "measured": ["Measured on HgIn2Te4 (defect stannite, I-42m): electronic permittivity 8.53 (single crystal, along c, 300 K, infrared reflectivity).", "Measured on HgIn2Te4 (defect stannite, I-42m): electronic permittivity 8.57 (single crystal, in the basal plane, 300 K, infrared reflectivity)."], "structure": {"cell": {"a": 6.284, "c": 12.457}, "sites": [["Hg", "2a", 0, 0, 0], ["In", "2b", 0, 0, 0.5], ["In", "2c", 0, 0.5, 0.25], ["Te", "8g", 0.2221, 0.2732, 0.6383]], "relaxed_in": "r²SCAN+rVV10", "starting_structure": "a measured one from the Crystallography Open Database"}, "ground_state": {"method": "r²SCAN+rVV10", "program": "dft", "energy_above_hull_meV_per_atom": 0, "magnetic_order": "none"}, "notes_on_the_results": {"notes": ["Every transition is moved up by 0.34 eV, which makes the least direct gap 1.30 eV, as in HSE06. That is also its band gap.", "The transition across r²SCAN+rVV10's least direct gap, at Γ, is allowed: its Kane energy 2|p|²/m is 7.02 eV, as a mean over polarisations (11 across c and 0.00 along c). That is summed over the 2 transitions within about 0.03 eV of the lowest.", "Some polarisation reaches 1 per μm at 1.33 eV, and at 1.53 eV all of them do, a spread of 0.20 eV. By axis, it is first reached at 1.33 eV across c and 1.53 eV along c.", "Up to 8 eV, the mean ε₂, smoothed, has peaks of 12 at 2.7 eV and 13 at 4.0 eV.", "Light of 589 nm lies above the direct gap, so the index there is the real part of a complex one, which we haven't tested and which can change fast with the wavelength. The mean index rises by 0.8405 from 656 to 486 nm, for an Abbe number of 3.3, which doesn't count, since the crystal absorbs at or near those wavelengths.", "Sunlight (AM1.5G) offers 35.7 mA/cm² above the band gap of 1.30 eV, of which a film 500 nm thick on a mirror, with no reflection at its front, absorbs 33.1. With only the radiative loss of a perfect absorber with that gap, a film's efficiency would be 30.7%.", "Spin–orbit coupling, which is left out, narrows the least direct gap by 0.31 eV, and may move the onsets by as much. The absorption at 589 nm could then be much stronger. A solar cell's efficiency could be far from this one."]}, "run_times": {"this_property": ["HSE06 single point with band energies (7 atoms, 75 k-points, bands at 2 k-points): 32 s on 16 vCPUs (AMD EPYC).", "r²SCAN+rVV10 single point with independent-particle optics, 2 runs (7 atoms, 128 k-points): 52 s (1 k-point for the optics, 13 empty bands) and 3.8 min (43 empty bands) on 4 vCPUs (AMD EPYC).", "Together these used 27 vCPU-minutes."]}}